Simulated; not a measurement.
{"formula": "Mo3Se4", "space_group": "R-3", "property": "core-level shift in X-ray photoemission", "of": {"line": "Se 3d", "reference": "2H-NbSe₂, in space group 194"}, "method": {"name": "r²SCAN without spin–orbit coupling, with a core electron lifted to the Fermi level on one atom in a supercell of 28 atoms, and the valence electrons relaxed (ΔSCF). Our own script subtracts the reference crystal's result", "program": "VASP 6.6.1", "known_error": "In our tests on 43 lines of metals it missed the measured shifts by 0.3 eV on average, and Pd's and Pt's in intermetallics were about 0.6 too high."}, "notes": ["The sites of Se are numbered as the structure lists them, and a value without a site is the mean over its atoms.", "A positive shift is a higher binding energy than the reference's. The initial-state part is from the level's depth in the ground state, and the screening part is positive where the hole is screened less well than in the reference. Satellites, vibrations and surfaces are left out.", "The level's depth is from the crystal's own cell, and the screening part from two runs of the supercell with the same settings, with the hole and without. There the hole's atom is a species of its own, and the others may have softer PAW files.", "The reference was calculated at its measured structure."], "caution": "The crystal's structure or ground state is in some doubt; see the notes after the results.", "values": {"binding_energy_from_the_fermi_level_eV": 53.4, "binding_energy_shift_eV": 0.3, "initial_state_part_eV": 0.29, "screening_part_eV": 0.0, "binding_energy_from_the_fermi_level_by_site_eV": {"Se1": 53.17, "Se2": 53.47}, "binding_energy_shift_by_site_eV": {"Se1": 0.07, "Se2": 0.37}, "initial_state_part_by_site_eV": {"Se1": 0.12, "Se2": 0.35}, "screening_part_by_site_eV": {"Se1": -0.06, "Se2": 0.02}, "counted_from": "the Fermi level", "reference_counted_from": "the Fermi level"}, "structure": {"cell": {"a": 9.731, "c": 11.362}, "sites": [["Mo", "18f", 0.0148, 0.164, 0.3993], ["Se", "6c", 0, 0, 0.2208], ["Se", "18f", 0.0118, 0.3751, 0.25]], "relaxed_in": "r²SCAN", "starting_structure": "a measured one from the Crystallography Open Database"}, "ground_state": {"method": "r²SCAN", "program": "our DFT code", "energy_above_hull_meV_per_atom": 38, "magnetic_order": "none"}, "notes_on_the_results": {"notes": ["The remaining notes are on the crystal's structure and ground state.", "Its volume ends 5% larger than in the measured structure from which it began, which is beyond the usual error."]}, "run_times": {"this_property": ["VASP, r²SCAN ground state with its core levels, 2 runs: 56 s (6 atoms, 784 k-points) and 4.2 min (14 atoms, 275 k-points) on 16 vCPUs (AMD EPYC).", "VASP, r²SCAN ΔSCF core-level binding energy from a ground state and a core-hole run, 3 runs: from 5.3 min to 14 min (both of those: 28 atoms, 50 k-points) on 16 vCPUs (AMD EPYC), summing to 30 min.", "Together these used 9.4 vCPU-hours.", "Its runs, timed or not, include those on its reference."]}}